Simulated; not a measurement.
{"series": "A molecule breaks one of a surface atom's bonds (the etchant: HF; the proton's relay: none; the surface: α-cristobalite SiO₂(101) with 4.9 single silanols per nm²; the site: 1; the bond: to *CH₂ (a back bond); the atom's bonds to the solid: 1; the added atom: Si through CH₂)", "what_changes": "the atom's end groups", "about": "These values are gathered from the members' own records, and the series may have further members that aren't given here. A pair of members is compared in the methods that have both. The methods disagree on it if two put it in opposite orders, each by more than any stated margin, and it's otherwise too close to tell if one is within that margin. Signs are counted likewise. A percentage is null where the mean size is within the margin. Agreement between methods doesn't show that they're right.", "quantities": [{"quantity": "the barrier from the lowest earlier minimum on the surface to the saddle, in eV", "methods_and_checks": ["Plane-wave PAW DFT on slabs in VASP 6.6.1, with no zero-point terms. A learned potential proposed the structures, r²SCAN+rVV10 converged them, and any other method is a single point on those. Where 17 saddles from the same search were set against experiments, mostly for small molecules on silicon and metals, r²SCAN+rVV10's energy from the gas was off by 0.38 eV on average (70% of their mean size), and too low in 16. Against seven measured activation energies of eliminations from silanes, halodisilanes and germanes in the gas, r²SCAN+rVV10 with zero-point terms was off by 0.18 eV on average (8%), and missed our mark on the changes between like reactions (0.28 eV off, or about 100% of their mean size). On those molecules ωB97M-V (7%) and CCSD(T) (5%) met our marks. The highest step of one atom's removal didn't predict the measured activation energies of eight whole etches of Si and SiO₂, and missed our mark. Three of those, all by halogens or their atoms, had a stage for which no path to a stable product was found, and the other five were off by 0.8 eV on average (about 80%). These checks, and any counts of repeated searches, are from calculations in our DFT code, another code. The quickest 26 of 28 steps that were searched afresh in both codes had the same sort of outcome, though in one a search found only a part of the path. Their r²SCAN+rVV10 barriers and other energies differed by a mean 0.018 eV (under 2%), and by at most 0.05 eV but for two reaction energies (0.13 and 0.28 eV), whose searches probably found different products. The other 2 weren't compared. RPBE has no dispersion term, so can put a state that dispersion binds, as it does a large adsorbed molecule, far too high. The methods' agreement is therefore also counted without it. A value “on a cluster” is a hybrid's on the slab, corrected to the named method on a cluster that is cut from it, and so isn't independent of that hybrid's."], "members": [{"member": "(CH₃)₃", "r²SCAN+rVV10": 1.36, "CCSD(T) on a cluster": 1.67, "HSE06-D3(BJ)": 1.53, "rev-vdW-DF2": 1.3, "RPBE": 1.62, "ωB97M-V on a cluster": 1.48}, {"member": "F(CH₃)₂", "r²SCAN+rVV10": 1.88, "HSE06-D3(BJ)": 2.02, "rev-vdW-DF2": 1.84, "RPBE": 2.03}, {"member": "F₂(CH₃)", "note": "Its own record lists a doubt.", "r²SCAN+rVV10": 1.94, "HSE06-D3(BJ)": 2.09, "rev-vdW-DF2": 1.94, "RPBE": 2.14}, {"member": "F₃", "r²SCAN+rVV10": 1.98, "CCSD(T) on a cluster": 2.33, "HSE06-D3(BJ)": 2.15, "rev-vdW-DF2": 2.01, "RPBE": 2.17, "ωB97M-V on a cluster": 2.2}], "agreement": {"margin": 0.03, "all methods but CCSD(T) on a cluster and RPBE and ωB97M-V on a cluster": {"on_each_member's_sign": {"agree": 4, "disagree": 0}, "on_each_pair's_order": {"agree": 6, "disagree": 0}}, "all methods": {"on_each_member's_sign": {"agree": 4, "disagree": 0}, "on_each_pair's_order": {"agree": 5, "disagree": 0, "too_close_to_tell": 1}}, "HSE06-D3(BJ) against r²SCAN+rVV10": {"on_each_member's_sign": {"agree": 4, "disagree": 0}, "on_each_pair's_order": {"agree": 6, "disagree": 0}, "mean_difference": 0.157, "mean_absolute_difference_as_percent_of_the_mean_size": 8.8, "mean_absolute_difference_in_changes_between_members_as_percent_of_their_mean_size": 5.7}, "rev-vdW-DF2 against r²SCAN+rVV10": {"on_each_member's_sign": {"agree": 4, "disagree": 0}, "on_each_pair's_order": {"agree": 6, "disagree": 0}, "mean_difference": -0.0175, "mean_absolute_difference_as_percent_of_the_mean_size": 1.8, "mean_absolute_difference_in_changes_between_members_as_percent_of_their_mean_size": 16.1}, "RPBE against r²SCAN+rVV10": {"on_each_member's_sign": {"agree": 4, "disagree": 0}, "on_each_pair's_order": {"agree": 5, "disagree": 0, "too_close_to_tell": 1}, "mean_difference": 0.2, "mean_absolute_difference_as_percent_of_the_mean_size": 11.2, "mean_absolute_difference_in_changes_between_members_as_percent_of_their_mean_size": 17.7}, "CCSD(T) on a cluster against r²SCAN+rVV10": {"on_each_member's_sign": {"agree": 2, "disagree": 0}, "on_each_pair's_order": {"agree": 1, "disagree": 0}, "mean_difference": 0.33, "mean_absolute_difference_as_percent_of_the_mean_size": 19.8, "mean_absolute_difference_in_changes_between_members_as_percent_of_their_mean_size": 6.5}, "ωB97M-V on a cluster against r²SCAN+rVV10": {"on_each_member's_sign": {"agree": 2, "disagree": 0}, "on_each_pair's_order": {"agree": 1, "disagree": 0}, "mean_difference": 0.17, "mean_absolute_difference_as_percent_of_the_mean_size": 10.2, "mean_absolute_difference_in_changes_between_members_as_percent_of_their_mean_size": 16.1}}}, {"quantity": "the largest rise on the whole way from the reactants to the products, any desorption included, in eV", "methods_and_checks": ["Plane-wave PAW DFT on slabs in VASP 6.6.1, with no zero-point terms. A learned potential proposed the structures, r²SCAN+rVV10 converged them, and any other method is a single point on those. Where 17 saddles from the same search were set against experiments, mostly for small molecules on silicon and metals, r²SCAN+rVV10's energy from the gas was off by 0.38 eV on average (70% of their mean size), and too low in 16. Against seven measured activation energies of eliminations from silanes, halodisilanes and germanes in the gas, r²SCAN+rVV10 with zero-point terms was off by 0.18 eV on average (8%), and missed our mark on the changes between like reactions (0.28 eV off, or about 100% of their mean size). On those molecules ωB97M-V (7%) and CCSD(T) (5%) met our marks. The highest step of one atom's removal didn't predict the measured activation energies of eight whole etches of Si and SiO₂, and missed our mark. Three of those, all by halogens or their atoms, had a stage for which no path to a stable product was found, and the other five were off by 0.8 eV on average (about 80%). These checks, and any counts of repeated searches, are from calculations in our DFT code, another code. The quickest 26 of 28 steps that were searched afresh in both codes had the same sort of outcome, though in one a search found only a part of the path. Their r²SCAN+rVV10 barriers and other energies differed by a mean 0.018 eV (under 2%), and by at most 0.05 eV but for two reaction energies (0.13 and 0.28 eV), whose searches probably found different products. The other 2 weren't compared. RPBE has no dispersion term, so can put a state that dispersion binds, as it does a large adsorbed molecule, far too high. The methods' agreement is therefore also counted without it. A value “on a cluster” is a hybrid's on the slab, corrected to the named method on a cluster that is cut from it, and so isn't independent of that hybrid's."], "members": [{"member": "(CH₃)₃", "r²SCAN+rVV10": 1.36, "CCSD(T) on a cluster": 1.67, "HSE06-D3(BJ)": 1.53, "rev-vdW-DF2": 1.3, "RPBE": 1.62, "ωB97M-V on a cluster": 1.48}, {"member": "F(CH₃)₂", "r²SCAN+rVV10": 1.88, "HSE06-D3(BJ)": 2.02, "rev-vdW-DF2": 1.84, "RPBE": 2.03}, {"member": "F₂(CH₃)", "note": "Its own record lists a doubt.", "r²SCAN+rVV10": 1.94, "HSE06-D3(BJ)": 2.09, "rev-vdW-DF2": 1.94, "RPBE": 2.14}, {"member": "F₃", "r²SCAN+rVV10": 1.98, "CCSD(T) on a cluster": 2.33, "HSE06-D3(BJ)": 2.15, "rev-vdW-DF2": 2.01, "RPBE": 2.17, "ωB97M-V on a cluster": 2.2}], "agreement": {"margin": 0.03, "all methods but CCSD(T) on a cluster and RPBE and ωB97M-V on a cluster": {"on_each_member's_sign": {"agree": 4, "disagree": 0}, "on_each_pair's_order": {"agree": 6, "disagree": 0}}, "all methods": {"on_each_member's_sign": {"agree": 4, "disagree": 0}, "on_each_pair's_order": {"agree": 5, "disagree": 0, "too_close_to_tell": 1}}, "HSE06-D3(BJ) against r²SCAN+rVV10": {"on_each_member's_sign": {"agree": 4, "disagree": 0}, "on_each_pair's_order": {"agree": 6, "disagree": 0}, "mean_difference": 0.157, "mean_absolute_difference_as_percent_of_the_mean_size": 8.8, "mean_absolute_difference_in_changes_between_members_as_percent_of_their_mean_size": 5.7}, "rev-vdW-DF2 against r²SCAN+rVV10": {"on_each_member's_sign": {"agree": 4, "disagree": 0}, "on_each_pair's_order": {"agree": 6, "disagree": 0}, "mean_difference": -0.0175, "mean_absolute_difference_as_percent_of_the_mean_size": 1.8, "mean_absolute_difference_in_changes_between_members_as_percent_of_their_mean_size": 16.1}, "RPBE against r²SCAN+rVV10": {"on_each_member's_sign": {"agree": 4, "disagree": 0}, "on_each_pair's_order": {"agree": 5, "disagree": 0, "too_close_to_tell": 1}, "mean_difference": 0.2, "mean_absolute_difference_as_percent_of_the_mean_size": 11.2, "mean_absolute_difference_in_changes_between_members_as_percent_of_their_mean_size": 17.7}, "CCSD(T) on a cluster against r²SCAN+rVV10": {"on_each_member's_sign": {"agree": 2, "disagree": 0}, "on_each_pair's_order": {"agree": 1, "disagree": 0}, "mean_difference": 0.33, "mean_absolute_difference_as_percent_of_the_mean_size": 19.8, "mean_absolute_difference_in_changes_between_members_as_percent_of_their_mean_size": 6.5}, "ωB97M-V on a cluster against r²SCAN+rVV10": {"on_each_member's_sign": {"agree": 2, "disagree": 0}, "on_each_pair's_order": {"agree": 1, "disagree": 0}, "mean_difference": 0.17, "mean_absolute_difference_as_percent_of_the_mean_size": 10.2, "mean_absolute_difference_in_changes_between_members_as_percent_of_their_mean_size": 16.1}}}, {"quantity": "the saddle's energy from the gas, in eV", "methods_and_checks": ["Plane-wave PAW DFT on slabs in VASP 6.6.1, with no zero-point terms. A learned potential proposed the structures, r²SCAN+rVV10 converged them, and any other method is a single point on those. Where 17 saddles from the same search were set against experiments, mostly for small molecules on silicon and metals, r²SCAN+rVV10's energy from the gas was off by 0.38 eV on average (70% of their mean size), and too low in 16. Against seven measured activation energies of eliminations from silanes, halodisilanes and germanes in the gas, r²SCAN+rVV10 with zero-point terms was off by 0.18 eV on average (8%), and missed our mark on the changes between like reactions (0.28 eV off, or about 100% of their mean size). On those molecules ωB97M-V (7%) and CCSD(T) (5%) met our marks. The highest step of one atom's removal didn't predict the measured activation energies of eight whole etches of Si and SiO₂, and missed our mark. Three of those, all by halogens or their atoms, had a stage for which no path to a stable product was found, and the other five were off by 0.8 eV on average (about 80%). These checks, and any counts of repeated searches, are from calculations in our DFT code, another code. The quickest 26 of 28 steps that were searched afresh in both codes had the same sort of outcome, though in one a search found only a part of the path. Their r²SCAN+rVV10 barriers and other energies differed by a mean 0.018 eV (under 2%), and by at most 0.05 eV but for two reaction energies (0.13 and 0.28 eV), whose searches probably found different products. The other 2 weren't compared. RPBE has no dispersion term, so can put a state that dispersion binds, as it does a large adsorbed molecule, far too high. The methods' agreement is therefore also counted without it. A value “on a cluster” is a hybrid's on the slab, corrected to the named method on a cluster that is cut from it, and so isn't independent of that hybrid's."], "members": [{"member": "(CH₃)₃", "r²SCAN+rVV10": 0.69, "CCSD(T) on a cluster": 1.06, "HSE06-D3(BJ)": 0.91, "rev-vdW-DF2": 0.67, "RPBE": 1.18, "ωB97M-V on a cluster": 0.86}, {"member": "F(CH₃)₂", "r²SCAN+rVV10": 1.13, "CCSD(T) on a cluster": 1.49, "HSE06-D3(BJ)": 1.31, "rev-vdW-DF2": 1.13, "RPBE": 1.5, "ωB97M-V on a cluster": 1.33}, {"member": "F₂(CH₃)", "note": "Its own record lists a doubt.", "r²SCAN+rVV10": 1.18, "CCSD(T) on a cluster": 1.56, "HSE06-D3(BJ)": 1.38, "rev-vdW-DF2": 1.23, "RPBE": 1.65, "ωB97M-V on a cluster": 1.41}, {"member": "F₃", "r²SCAN+rVV10": 1.22, "CCSD(T) on a cluster": 1.6, "HSE06-D3(BJ)": 1.42, "rev-vdW-DF2": 1.28, "RPBE": 1.68, "ωB97M-V on a cluster": 1.46}], "agreement": {"margin": 0.03, "all methods but CCSD(T) on a cluster and RPBE and ωB97M-V on a cluster": {"on_each_member's_sign": {"agree": 4, "disagree": 0}, "on_each_pair's_order": {"agree": 6, "disagree": 0}}, "all methods": {"on_each_member's_sign": {"agree": 4, "disagree": 0}, "on_each_pair's_order": {"agree": 5, "disagree": 0, "too_close_to_tell": 1}}, "HSE06-D3(BJ) against r²SCAN+rVV10": {"on_each_member's_sign": {"agree": 4, "disagree": 0}, "on_each_pair's_order": {"agree": 6, "disagree": 0}, "mean_difference": 0.2, "mean_absolute_difference_as_percent_of_the_mean_size": 19.0, "mean_absolute_difference_in_changes_between_members_as_percent_of_their_mean_size": 7.3}, "rev-vdW-DF2 against r²SCAN+rVV10": {"on_each_member's_sign": {"agree": 4, "disagree": 0}, "on_each_pair's_order": {"agree": 6, "disagree": 0}, "mean_difference": 0.0225, "mean_absolute_difference_as_percent_of_the_mean_size": 3.1, "mean_absolute_difference_in_changes_between_members_as_percent_of_their_mean_size": 17.7}, "CCSD(T) on a cluster against r²SCAN+rVV10": {"on_each_member's_sign": {"agree": 4, "disagree": 0}, "on_each_pair's_order": {"agree": 6, "disagree": 0}, "mean_difference": 0.373, "mean_absolute_difference_as_percent_of_the_mean_size": 35.3, "mean_absolute_difference_in_changes_between_members_as_percent_of_their_mean_size": 4.3}, "RPBE against r²SCAN+rVV10": {"on_each_member's_sign": {"agree": 4, "disagree": 0}, "on_each_pair's_order": {"agree": 5, "disagree": 0, "too_close_to_tell": 1}, "mean_difference": 0.448, "mean_absolute_difference_as_percent_of_the_mean_size": 42.4, "mean_absolute_difference_in_changes_between_members_as_percent_of_their_mean_size": 22.6}, "ωB97M-V on a cluster against r²SCAN+rVV10": {"on_each_member's_sign": {"agree": 4, "disagree": 0}, "on_each_pair's_order": {"agree": 6, "disagree": 0}, "mean_difference": 0.21, "mean_absolute_difference_as_percent_of_the_mean_size": 19.9, "mean_absolute_difference_in_changes_between_members_as_percent_of_their_mean_size": 14.6}}}, {"quantity": "the adsorption energy, in eV", "methods_and_checks": ["Plane-wave PAW DFT on slabs in VASP 6.6.1, with no zero-point terms. A learned potential proposed the structures, r²SCAN+rVV10 converged them, and any other method is a single point on those. Where 17 saddles from the same search were set against experiments, mostly for small molecules on silicon and metals, r²SCAN+rVV10's energy from the gas was off by 0.38 eV on average (70% of their mean size), and too low in 16. Against seven measured activation energies of eliminations from silanes, halodisilanes and germanes in the gas, r²SCAN+rVV10 with zero-point terms was off by 0.18 eV on average (8%), and missed our mark on the changes between like reactions (0.28 eV off, or about 100% of their mean size). On those molecules ωB97M-V (7%) and CCSD(T) (5%) met our marks. The highest step of one atom's removal didn't predict the measured activation energies of eight whole etches of Si and SiO₂, and missed our mark. Three of those, all by halogens or their atoms, had a stage for which no path to a stable product was found, and the other five were off by 0.8 eV on average (about 80%). These checks, and any counts of repeated searches, are from calculations in our DFT code, another code. The quickest 26 of 28 steps that were searched afresh in both codes had the same sort of outcome, though in one a search found only a part of the path. Their r²SCAN+rVV10 barriers and other energies differed by a mean 0.018 eV (under 2%), and by at most 0.05 eV but for two reaction energies (0.13 and 0.28 eV), whose searches probably found different products. The other 2 weren't compared. RPBE has no dispersion term, so can put a state that dispersion binds, as it does a large adsorbed molecule, far too high. The methods' agreement is therefore also counted without it. A value “on a cluster” is a hybrid's on the slab, corrected to the named method on a cluster that is cut from it, and so isn't independent of that hybrid's."], "members": [{"member": "(CH₃)₃", "r²SCAN+rVV10": -0.67, "CCSD(T) on a cluster": -0.61, "HSE06-D3(BJ)": -0.62, "rev-vdW-DF2": -0.63, "RPBE": -0.44, "ωB97M-V on a cluster": -0.62}, {"member": "F(CH₃)₂", "r²SCAN+rVV10": -0.75, "HSE06-D3(BJ)": -0.71, "rev-vdW-DF2": -0.71, "RPBE": -0.52}, {"member": "F₂(CH₃)", "note": "Its own record lists a doubt.", "r²SCAN+rVV10": -0.76, "HSE06-D3(BJ)": -0.72, "rev-vdW-DF2": -0.71, "RPBE": -0.48}, {"member": "F₃", "r²SCAN+rVV10": -0.77, "CCSD(T) on a cluster": -0.73, "HSE06-D3(BJ)": -0.74, "rev-vdW-DF2": -0.72, "RPBE": -0.49, "ωB97M-V on a cluster": -0.74}], "agreement": {"margin": 0.03, "all methods but CCSD(T) on a cluster and RPBE and ωB97M-V on a cluster": {"on_each_member's_sign": {"agree": 4, "disagree": 0}, "on_each_pair's_order": {"agree": 3, "disagree": 0, "too_close_to_tell": 3}}, "all methods": {"on_each_member's_sign": {"agree": 4, "disagree": 0}, "on_each_pair's_order": {"agree": 3, "disagree": 0, "too_close_to_tell": 3}}, "HSE06-D3(BJ) against r²SCAN+rVV10": {"on_each_member's_sign": {"agree": 4, "disagree": 0}, "on_each_pair's_order": {"agree": 3, "disagree": 0, "too_close_to_tell": 3}, "mean_difference": 0.04, "mean_absolute_difference_as_percent_of_the_mean_size": 5.4, "mean_absolute_difference_in_changes_between_members_as_percent_of_their_mean_size": 19.4}, "rev-vdW-DF2 against r²SCAN+rVV10": {"on_each_member's_sign": {"agree": 4, "disagree": 0}, "on_each_pair's_order": {"agree": 3, "disagree": 0, "too_close_to_tell": 3}, "mean_difference": 0.045, "mean_absolute_difference_as_percent_of_the_mean_size": 6.1, "mean_absolute_difference_in_changes_between_members_as_percent_of_their_mean_size": 12.9}, "RPBE against r²SCAN+rVV10": {"on_each_member's_sign": {"agree": 4, "disagree": 0}, "on_each_pair's_order": {"agree": 3, "disagree": 0, "too_close_to_tell": 3}, "mean_difference": 0.255, "mean_absolute_difference_as_percent_of_the_mean_size": 34.6, "mean_absolute_difference_in_changes_between_members_as_percent_of_their_mean_size": 64.5}, "CCSD(T) on a cluster against r²SCAN+rVV10": {"on_each_member's_sign": {"agree": 2, "disagree": 0}, "on_each_pair's_order": {"agree": 1, "disagree": 0}, "mean_difference": 0.05, "mean_absolute_difference_as_percent_of_the_mean_size": 6.9, "mean_absolute_difference_in_changes_between_members_as_percent_of_their_mean_size": 20.0}, "ωB97M-V on a cluster against r²SCAN+rVV10": {"on_each_member's_sign": {"agree": 2, "disagree": 0}, "on_each_pair's_order": {"agree": 1, "disagree": 0}, "mean_difference": 0.04, "mean_absolute_difference_as_percent_of_the_mean_size": 5.6, "mean_absolute_difference_in_changes_between_members_as_percent_of_their_mean_size": 20.0}}}, {"quantity": "the reaction energy, in eV", "methods_and_checks": ["Plane-wave PAW DFT on slabs in VASP 6.6.1, with no zero-point terms. A learned potential proposed the structures, r²SCAN+rVV10 converged them, and any other method is a single point on those. Where 17 saddles from the same search were set against experiments, mostly for small molecules on silicon and metals, r²SCAN+rVV10's energy from the gas was off by 0.38 eV on average (70% of their mean size), and too low in 16. Against seven measured activation energies of eliminations from silanes, halodisilanes and germanes in the gas, r²SCAN+rVV10 with zero-point terms was off by 0.18 eV on average (8%), and missed our mark on the changes between like reactions (0.28 eV off, or about 100% of their mean size). On those molecules ωB97M-V (7%) and CCSD(T) (5%) met our marks. The highest step of one atom's removal didn't predict the measured activation energies of eight whole etches of Si and SiO₂, and missed our mark. Three of those, all by halogens or their atoms, had a stage for which no path to a stable product was found, and the other five were off by 0.8 eV on average (about 80%). These checks, and any counts of repeated searches, are from calculations in our DFT code, another code. The quickest 26 of 28 steps that were searched afresh in both codes had the same sort of outcome, though in one a search found only a part of the path. Their r²SCAN+rVV10 barriers and other energies differed by a mean 0.018 eV (under 2%), and by at most 0.05 eV but for two reaction energies (0.13 and 0.28 eV), whose searches probably found different products. The other 2 weren't compared. RPBE has no dispersion term, so can put a state that dispersion binds, as it does a large adsorbed molecule, far too high. The methods' agreement is therefore also counted without it. A value “on a cluster” is a hybrid's on the slab, corrected to the named method on a cluster that is cut from it, and so isn't independent of that hybrid's."], "members": [{"member": "(CH₃)₃", "note": "It's to the lowest product found. The path's own is -1.29 eV in r²SCAN+rVV10.", "r²SCAN+rVV10": -1.37, "HSE06-D3(BJ)": -1.15, "rev-vdW-DF2": -1.26, "RPBE": -1.73}, {"member": "F(CH₃)₂", "r²SCAN+rVV10": -1.17, "CCSD(T) on a cluster": -1.1, "HSE06-D3(BJ)": -1.0, "rev-vdW-DF2": -1.1, "RPBE": -1.57, "ωB97M-V on a cluster": -1.08}, {"member": "F₂(CH₃)", "note": "Its own record lists a doubt.", "r²SCAN+rVV10": -1.19, "CCSD(T) on a cluster": -1.14, "HSE06-D3(BJ)": -1.02, "rev-vdW-DF2": -1.1, "RPBE": -1.48, "ωB97M-V on a cluster": -1.1}, {"member": "F₃", "r²SCAN+rVV10": -1.07, "CCSD(T) on a cluster": -1.08, "HSE06-D3(BJ)": -0.93, "rev-vdW-DF2": -1.0, "RPBE": -1.28, "ωB97M-V on a cluster": -1.0}], "agreement": {"margin": 0.03, "all methods but RPBE and CCSD(T) on a cluster and ωB97M-V on a cluster": {"on_each_member's_sign": {"agree": 4, "disagree": 0}, "on_each_pair's_order": {"agree": 5, "disagree": 0, "too_close_to_tell": 1}}, "all methods": {"on_each_member's_sign": {"agree": 4, "disagree": 0}, "on_each_pair's_order": {"agree": 4, "disagree": 1, "too_close_to_tell": 1}}, "HSE06-D3(BJ) against r²SCAN+rVV10": {"on_each_member's_sign": {"agree": 4, "disagree": 0}, "on_each_pair's_order": {"agree": 5, "disagree": 0, "too_close_to_tell": 1}, "mean_difference": 0.175, "mean_absolute_difference_as_percent_of_the_mean_size": 14.6, "mean_absolute_difference_in_changes_between_members_as_percent_of_their_mean_size": 26.1}, "rev-vdW-DF2 against r²SCAN+rVV10": {"on_each_member's_sign": {"agree": 4, "disagree": 0}, "on_each_pair's_order": {"agree": 5, "disagree": 0, "too_close_to_tell": 1}, "mean_difference": 0.085, "mean_absolute_difference_as_percent_of_the_mean_size": 7.1, "mean_absolute_difference_in_changes_between_members_as_percent_of_their_mean_size": 15.2}, "RPBE against r²SCAN+rVV10": {"on_each_member's_sign": {"agree": 4, "disagree": 0}, "on_each_pair's_order": {"agree": 5, "disagree": 0, "too_close_to_tell": 1}, "mean_difference": -0.315, "mean_absolute_difference_as_percent_of_the_mean_size": 26.2, "mean_absolute_difference_in_changes_between_members_as_percent_of_their_mean_size": 69.6}, "CCSD(T) on a cluster against r²SCAN+rVV10": {"on_each_member's_sign": {"agree": 3, "disagree": 0}, "on_each_pair's_order": {"agree": 1, "disagree": 0, "too_close_to_tell": 2}, "mean_difference": 0.0367, "mean_absolute_difference_as_percent_of_the_mean_size": 3.8, "mean_absolute_difference_in_changes_between_members_as_percent_of_their_mean_size": 66.7}, "ωB97M-V on a cluster against r²SCAN+rVV10": {"on_each_member's_sign": {"agree": 3, "disagree": 0}, "on_each_pair's_order": {"agree": 2, "disagree": 0, "too_close_to_tell": 1}, "mean_difference": 0.0833, "mean_absolute_difference_as_percent_of_the_mean_size": 7.3, "mean_absolute_difference_in_changes_between_members_as_percent_of_their_mean_size": 16.7}}}]}